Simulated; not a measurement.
{"formula": "SrAg2RhF8", "space_group": "P2/m", "property": "magnetocrystalline anisotropy and orbital moments", "method": {"name": "r²SCAN with spin–orbit coupling, by second variation with a local stand-in for r²SCAN's exchange–correlation kernel in the spins' response", "program": "dft", "known_error": "On 20 ferromagnetic metals in our tests, given their measured structures and orders, it had the measured easy direction for 15 and the anisotropy constant within a factor of two for 10, but another order can reverse its sign."}, "notes": ["These values belong to the calculated collinear order, which may well not be the real one, and another order would have others.", "The finest k-mesh has 2,160 points, with 101 empty bands and a smearing of 0.1 eV.", "An element's sites are numbered as they come in the structure.", "The remaining notes are on the crystal's structure and ground state.", "Without a U, r²SCAN can turn an insulating oxide or halide with moments into a metal.", "r²SCAN can give a metal moments that are too large, or that the real one lacks, and can choose the wrong order."], "structure": {"cell": {"a": 4.327, "b": 7.298, "c": 5.44, "beta": 96.98}, "sites": [["Ag", "2i", 0, 0.2566, 0], ["Sr", "1g", 0.5, 0, 0.5], ["Rh", "1h", 0.5, 0.5, 0.5], ["F", "2m", -0.0051, 0, 0.2472], ["F", "2n", 0.1096, 0.5, 0.281], ["F", "4o", 0.4109, 0.2957, 0.7183]], "relaxed_in": "r²SCAN", "starting_structure": "a calculated one from the Alexandria database"}, "values": {"anisotropy_constant_MJ_per_m3": null}, "ground_state": {"method": "r²SCAN", "program": "dft", "energy_above_hull_meV_per_atom": 34, "magnetic_order": "ferromagnetic"}, "notes_on_the_results": {"notes": ["None of the figures below is given as a value, since it is an oxide or a halide that comes out as a metal, which is often false and then spoils the anisotropy.", "Spin–orbit coupling is added to the collinear state by second variation. In r²SCAN the spin moments within atomic spheres are Ag 0.20, Rh 0.25, F1 0.05, F2 0.07 μB. The net spin moment gives μ₀M = 0.07 T. The magnetic atoms are taken to be those of Ag and Rh.", "The easiest direction comes out as [0.98 0 1]. Spins along b cost 0.97 meV per magnetic atom more, and along [1 0 −0.58], the hardest, 1.21. The barrier between the first two is K = 2.73 MJ/m³, to within about 0.19 from the k-points and their smearing.", "Orbital moments within atomic spheres, in second variation, with the spins along [0.98 0 1] and then along b, and positive where parallel to the atom's spin: Ag 0.071 and 0.030; Rh 0.123 and 0.063; F1 −0.004 and 0.000; F2 0.007 and 0.001 μB.", "The remaining notes are on the crystal's structure and ground state.", "The ground state's Fermi level lies about 0.3 eV below a gap of about 2.0 eV, with 1 hole between them for every 12 atoms."]}, "run_times": {"this_property": ["r²SCAN single point with force-theorem magnetic anisotropy, 2 runs (12 atoms, 270 k-points, spin-polarised): 67 s and 4.0 min (2,160-point k-mesh for the non-self-consistent bands) on 16 vCPUs (AMD EPYC).", "pymatgen, Ewald sums of magnetic dipoles: 1 s on 4 vCPUs (AMD EPYC).", "Together these used 81 vCPU-minutes."]}}